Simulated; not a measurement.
{"formula": "SnO", "space_group": "I4/m", "property": "band gap", "method": {"name": "HSE06, without phonons or spin–orbit coupling, but for the values that name the coupling", "program": "dft", "known_error": "In our tests on 31 oxides and halides of Zn, Cd, Ga, In, Ge, Sn or Sb, HSE06's gap was nearly always narrower than the measured one, by 0.55 eV on average."}, "notes": ["HSE06's band edges were sought on its k-mesh, at points where the ground state's bands lie at or near their edges, and where its own levels pointed to a narrower gap. So a place that symmetry doesn't fix is usually taken from those bands, and is only rough.", "The change that spin–orbit coupling makes to the gap is from HSE06 made self-consistent with it.", "Coordinates of k are in the reciprocal axes of the conventional cell."], "caution": "The crystal's structure or ground state is in some doubt; see the notes after the results.", "structure": {"cell": {"a": 10.251, "c": 3.256}, "sites": [["Sn", "8h", 0.0548, 0.2678, 0], ["O", "8h", 0.1217, 0.6287, 0]], "relaxed_in": "r²SCAN+rVV10", "starting_structure": "a calculated one from the Alexandria database"}, "values": {"band_gap_eV": 1.62, "gap_type": "indirect", "valence_top_at": "near k = (0, 0, 0.44)", "conduction_bottom_at": "near k = (0.5, 0.17, 0.5)", "least_direct_gap_eV": 1.86, "least_direct_gap_at": "near k = (0.08, 0.22, 0.48)", "band_gap_with_spin_orbit_eV": 1.61, "least_direct_gap_with_spin_orbit_eV": 1.85}, "measured": ["Measured on SnO (P4/nmm): band gap 0.7 eV.", "Measured on SnO (P4/nmm): band gap 0.7 eV (indirect, optical absorption).", "Measured on SnO (P4/nmm): smallest direct gap 2.27 eV.", "Measured on SnO (P4/nmm): smallest direct gap 2.5 eV."], "ground_state": {"method": "r²SCAN+rVV10", "program": "dft", "energy_above_hull_meV_per_atom": 162, "band_gap_eV": 1.28, "band_gap_with_spin_orbit_eV": 1.27, "magnetic_order": "none"}, "notes_on_the_results": {"notes": ["The remaining notes are on the crystal's structure and ground state.", "Another structure of this formula, a measured one (COD 1100021) in space group P4/nmm, lies 123 meV per atom below the crystal."]}, "run_times": {"this_property": ["HSE06 single point with band energies, 2 runs (8 atoms): 8 s (24 k-points, bands at 3 k-points) and 14 s (81 k-points, bands at 5 k-points) on 16 vCPUs (AMD EPYC).", "HSE06+SOC single point with band energies (8 atoms, 24 k-points, bands at 3 k-points): 51 s on 16 vCPUs (AMD EPYC).", "Together these used 19 vCPU-minutes."]}}